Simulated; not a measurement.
{"series": "one dangling bond's passivants (at H120, a dangling bond on Si, backed by three Si) in a stack of Si₂N₂O on Si(001), by the passivant", "what_changes": "the passivant", "about": "These values are gathered from the members' own records, and the series may have further members that aren't given here. A pair of members is compared in the methods that have both. The methods disagree on it if two put it in opposite orders, each by more than any stated margin, and it's otherwise too close to tell if one is within that margin. Signs are counted likewise. A percentage is null where the mean size is within the margin. Agreement between methods doesn't show that they're right.", "quantities": [{"quantity": "the energy that passivation takes up, in eV, with atoms exchanged with their elements and the Fermi level at mid-gap in Si", "methods_and_checks": ["Plane-wave PAW DFT, with waves that fade out about a cutoff of 510 eV and end at 561, the one k-point (¼, ¼, ¼) and 0.01 eV of Gaussian smearing. The meta-GGA r²SCAN and the screened hybrid HSE06 each relaxed all the atoms, at a fixed lattice. The learned potential PET-MAD proposed the forms. Each defect is in its lowest held charge, and a group such as OH is whole unless a note says otherwise. A layer's band edges are calculated apart, in the same functional on a k-mesh, and lined up by the potential at its inner atoms. They are the bulk material's, and lack a thin layer's confinement, though a monolayer's are those of the lone sheet. A crystal's have r²SCAN's shift from spin–orbit coupling, which nothing else has, and a glass's lie in the tails of its bands. Against 10 measured activation energies of H₂'s reaction with dangling bonds and of the H's loss, with zero-point terms, HSE06 was 0.35 eV off on average (16% of their size). That missed our marks, but beat predicting no change between like cases. The others' mean misses were: HISS 0.36 eV (17%), r²SCAN 0.39 eV (18%). At the Si and Ge of a channel, its barriers counted from H₂ in the gas were on average 0.33 eV too low (21%), and its energies to free an H atom 0.48 eV too high (18%). Some of the measured barriers count from H₂ dissolved in the oxide, which could move that first error by 0.1 eV (6%) either way. Those are all in Si, SiGe, SiC or SiO₂, and no other material's, passivant's or step's energy was checked. r²SCAN's anharmonic X–H stretches were on average 2.6% from 12 measured ones, some of them on free surfaces. That failed our check, as it did no better between like cases than predicting no change. Against 10 measured levels of dangling bonds at Si and SiC under SiO₂, HSE06 was 0.58 eV off on average (28% of the gap). That failed our check, as it did no better between like cases than predicting no change. On Si its +1/0 levels were on average 0.31 eV too low (28%), and its 0/−1 levels 0.13 eV too high (12%). On SiC those of a C adatom over a second-layer C, which may not be the measured centre, were 2.01 eV too high (62%). Against 46 measured levels of main-group defects in bulk crystals, placed in the middle of such stacks' channels, HSE06 gave a value for 43, and was 0.13 eV off on average (7% of the gap). That missed our marks, but beat predicting no change between like cases. Against 24 measured levels of transition metals placed likewise, HSE06 was 0.18 eV off on average (13% of the gap). That passed our check. Against 9 measured levels in insulators, which are less surely assigned, HSE06 gave a value for 7, and was 0.54 eV off on average (8% of the insulator's calculated gap), mostly too low. That missed our marks, but beat predicting no change between like cases. Against 36 measured valence offsets at insulators, HSE06 was 0.73 eV off on average (36% of their size), mostly too low. That missed our marks, but beat predicting no change between like cases. HSE06's isotropic hyperfine couplings were a median of 22% from 9 measured ones. That missed our marks, but beat predicting no change between like cases."], "members": [{"member": "B in place of the Si", "HSE06": 0.93, "HISS": 1.04, "r²SCAN": 0.91}, {"member": "Cl", "note": "The stack was built round an H atom at this site, so a larger passivant may have less room than one that was there as the insulator grew.", "HSE06": -1.26, "HISS": -1.4, "r²SCAN": -1.39}, {"member": "F", "note": "The stack was built round an H atom at this site, so a larger passivant may have less room than one that was there as the insulator grew.", "HSE06": -4.56, "HISS": -4.82, "r²SCAN": -4.65}, {"member": "H", "HSE06": -1.02, "HISS": -1.1, "r²SCAN": -0.98}, {"member": "N in place of the Si", "HSE06": 0.25, "HISS": 0.42, "r²SCAN": 0.12}, {"member": "NH₂", "note": "The stack was built round an H atom at this site, so a larger passivant may have less room than one that was there as the insulator grew. In HSE06 the passivant isn't only a cap, as it also bonds to other atoms: in charge 0, Si208. Such a charge's energies aren't those of one bond.", "HSE06": -1.59, "HISS": -1.8, "r²SCAN": -1.59}, {"member": "O", "note": "At mid-gap HSE06 has the charge 0 when bare, and −1 with the passivant. The stack was built round an H atom at this site, so a larger passivant may have less room than one that was there as the insulator grew. In HSE06 the passivant isn't only a cap, as it also bonds to other atoms: in charge −1, Si208. Such a charge's energies aren't those of one bond.", "HSE06": -3.63, "HISS": -3.78, "r²SCAN": -3.9}, {"member": "OH", "note": "The stack was built round an H atom at this site, so a larger passivant may have less room than one that was there as the insulator grew.", "HSE06": -3.83, "HISS": -4.1, "r²SCAN": -3.88}, {"member": "P in place of the Si", "HSE06": -1.22, "HISS": -1.23, "r²SCAN": -1.2}, {"member": "SH", "note": "The stack was built round an H atom at this site, so a larger passivant may have less room than one that was there as the insulator grew.", "HSE06": -0.23, "HISS": -0.36, "r²SCAN": -0.22}, {"member": "Sb in place of the Si", "HSE06": -0.97, "HISS": -1.07, "r²SCAN": -0.94}], "agreement": {"margin": 0.05, "all methods": {"on_each_member's_sign": {"agree": 11, "disagree": 0}, "on_each_pair's_order": {"agree": 52, "disagree": 0, "too_close_to_tell": 3}}, "HISS against HSE06": {"on_each_member's_sign": {"agree": 11, "disagree": 0}, "on_each_pair's_order": {"agree": 53, "disagree": 0, "too_close_to_tell": 2}, "mean_difference": -0.0973, "mean_absolute_difference_as_percent_of_the_mean_size": 8.4, "mean_absolute_difference_in_changes_between_members_as_percent_of_their_mean_size": 8.0}, "r²SCAN against HSE06": {"on_each_member's_sign": {"agree": 11, "disagree": 0}, "on_each_pair's_order": {"agree": 52, "disagree": 0, "too_close_to_tell": 3}, "mean_difference": -0.0536, "mean_absolute_difference_as_percent_of_the_mean_size": 4.1, "mean_absolute_difference_in_changes_between_members_as_percent_of_their_mean_size": 5.2}}}, {"quantity": "the level 0/−1 with the passivant, in eV over the valence edge of Si", "methods_and_checks": ["Plane-wave PAW DFT, with waves that fade out about a cutoff of 510 eV and end at 561, the one k-point (¼, ¼, ¼) and 0.01 eV of Gaussian smearing. The meta-GGA r²SCAN and the screened hybrid HSE06 each relaxed all the atoms, at a fixed lattice. The learned potential PET-MAD proposed the forms. Each defect is in its lowest held charge, and a group such as OH is whole unless a note says otherwise. A layer's band edges are calculated apart, in the same functional on a k-mesh, and lined up by the potential at its inner atoms. They are the bulk material's, and lack a thin layer's confinement, though a monolayer's are those of the lone sheet. A crystal's have r²SCAN's shift from spin–orbit coupling, which nothing else has, and a glass's lie in the tails of its bands. Against 10 measured activation energies of H₂'s reaction with dangling bonds and of the H's loss, with zero-point terms, HSE06 was 0.35 eV off on average (16% of their size). That missed our marks, but beat predicting no change between like cases. The others' mean misses were: HISS 0.36 eV (17%), r²SCAN 0.39 eV (18%). At the Si and Ge of a channel, its barriers counted from H₂ in the gas were on average 0.33 eV too low (21%), and its energies to free an H atom 0.48 eV too high (18%). Some of the measured barriers count from H₂ dissolved in the oxide, which could move that first error by 0.1 eV (6%) either way. Those are all in Si, SiGe, SiC or SiO₂, and no other material's, passivant's or step's energy was checked. r²SCAN's anharmonic X–H stretches were on average 2.6% from 12 measured ones, some of them on free surfaces. That failed our check, as it did no better between like cases than predicting no change. Against 10 measured levels of dangling bonds at Si and SiC under SiO₂, HSE06 was 0.58 eV off on average (28% of the gap). That failed our check, as it did no better between like cases than predicting no change. On Si its +1/0 levels were on average 0.31 eV too low (28%), and its 0/−1 levels 0.13 eV too high (12%). On SiC those of a C adatom over a second-layer C, which may not be the measured centre, were 2.01 eV too high (62%). Against 46 measured levels of main-group defects in bulk crystals, placed in the middle of such stacks' channels, HSE06 gave a value for 43, and was 0.13 eV off on average (7% of the gap). That missed our marks, but beat predicting no change between like cases. Against 24 measured levels of transition metals placed likewise, HSE06 was 0.18 eV off on average (13% of the gap). That passed our check. Against 9 measured levels in insulators, which are less surely assigned, HSE06 gave a value for 7, and was 0.54 eV off on average (8% of the insulator's calculated gap), mostly too low. That missed our marks, but beat predicting no change between like cases. Against 36 measured valence offsets at insulators, HSE06 was 0.73 eV off on average (36% of their size), mostly too low. That missed our marks, but beat predicting no change between like cases. HSE06's isotropic hyperfine couplings were a median of 22% from 9 measured ones. That missed our marks, but beat predicting no change between like cases."], "members": [{"member": "B in place of the Si", "HSE06": 0.88, "HISS": 1.15, "TASK": 0.71, "r²SCAN": 0.55}, {"member": "N in place of the Si", "HSE06": 1.23, "HISS": 1.28, "TASK": 1.09, "r²SCAN": 0.86}], "agreement": {"margin": 0.05, "HISS against HSE06": {"on_each_member's_sign": {"agree": 2, "disagree": 0}, "on_each_pair's_order": {"agree": 1, "disagree": 0}, "mean_difference": 0.16, "mean_absolute_difference_as_percent_of_the_mean_size": 15.2, "mean_absolute_difference_in_changes_between_members_as_percent_of_their_mean_size": 62.9}, "TASK against HSE06": {"on_each_member's_sign": {"agree": 2, "disagree": 0}, "on_each_pair's_order": {"agree": 1, "disagree": 0}, "mean_difference": -0.155, "mean_absolute_difference_as_percent_of_the_mean_size": 14.7, "mean_absolute_difference_in_changes_between_members_as_percent_of_their_mean_size": 8.6}, "r²SCAN against HSE06": {"on_each_member's_sign": {"agree": 2, "disagree": 0}, "on_each_pair's_order": {"agree": 1, "disagree": 0}, "mean_difference": -0.35, "mean_absolute_difference_as_percent_of_the_mean_size": 33.2, "mean_absolute_difference_in_changes_between_members_as_percent_of_their_mean_size": 11.4}}}, {"quantity": "the binding energy against the free atoms or radicals, in eV, with the Fermi level at mid-gap in Si", "methods_and_checks": ["Plane-wave PAW DFT, with waves that fade out about a cutoff of 510 eV and end at 561, the one k-point (¼, ¼, ¼) and 0.01 eV of Gaussian smearing. The meta-GGA r²SCAN and the screened hybrid HSE06 each relaxed all the atoms, at a fixed lattice. The learned potential PET-MAD proposed the forms. Each defect is in its lowest held charge, and a group such as OH is whole unless a note says otherwise. A layer's band edges are calculated apart, in the same functional on a k-mesh, and lined up by the potential at its inner atoms. They are the bulk material's, and lack a thin layer's confinement, though a monolayer's are those of the lone sheet. A crystal's have r²SCAN's shift from spin–orbit coupling, which nothing else has, and a glass's lie in the tails of its bands. Against 10 measured activation energies of H₂'s reaction with dangling bonds and of the H's loss, with zero-point terms, HSE06 was 0.35 eV off on average (16% of their size). That missed our marks, but beat predicting no change between like cases. The others' mean misses were: HISS 0.36 eV (17%), r²SCAN 0.39 eV (18%). At the Si and Ge of a channel, its barriers counted from H₂ in the gas were on average 0.33 eV too low (21%), and its energies to free an H atom 0.48 eV too high (18%). Some of the measured barriers count from H₂ dissolved in the oxide, which could move that first error by 0.1 eV (6%) either way. Those are all in Si, SiGe, SiC or SiO₂, and no other material's, passivant's or step's energy was checked. r²SCAN's anharmonic X–H stretches were on average 2.6% from 12 measured ones, some of them on free surfaces. That failed our check, as it did no better between like cases than predicting no change. Against 10 measured levels of dangling bonds at Si and SiC under SiO₂, HSE06 was 0.58 eV off on average (28% of the gap). That failed our check, as it did no better between like cases than predicting no change. On Si its +1/0 levels were on average 0.31 eV too low (28%), and its 0/−1 levels 0.13 eV too high (12%). On SiC those of a C adatom over a second-layer C, which may not be the measured centre, were 2.01 eV too high (62%). Against 46 measured levels of main-group defects in bulk crystals, placed in the middle of such stacks' channels, HSE06 gave a value for 43, and was 0.13 eV off on average (7% of the gap). That missed our marks, but beat predicting no change between like cases. Against 24 measured levels of transition metals placed likewise, HSE06 was 0.18 eV off on average (13% of the gap). That passed our check. Against 9 measured levels in insulators, which are less surely assigned, HSE06 gave a value for 7, and was 0.54 eV off on average (8% of the insulator's calculated gap), mostly too low. That missed our marks, but beat predicting no change between like cases. Against 36 measured valence offsets at insulators, HSE06 was 0.73 eV off on average (36% of their size), mostly too low. That missed our marks, but beat predicting no change between like cases. HSE06's isotropic hyperfine couplings were a median of 22% from 9 measured ones. That missed our marks, but beat predicting no change between like cases."], "members": [{"member": "Cl", "note": "The stack was built round an H atom at this site, so a larger passivant may have less room than one that was there as the insulator grew.", "HSE06": 2.57, "HISS": 2.61, "r²SCAN": 2.69}, {"member": "F", "note": "The stack was built round an H atom at this site, so a larger passivant may have less room than one that was there as the insulator grew.", "HSE06": 5.33, "HISS": 5.47, "r²SCAN": 5.51}, {"member": "H", "HSE06": 3.29, "HISS": 3.36, "r²SCAN": 3.31}, {"member": "NH₂", "note": "The stack was built round an H atom at this site, so a larger passivant may have less room than one that was there as the insulator grew. In HSE06 the passivant isn't only a cap, as it also bonds to other atoms: in charge 0, Si208. Such a charge's energies aren't those of one bond.", "HSE06": 3.07, "HISS": 3.16, "r²SCAN": 3.07}, {"member": "O", "note": "At mid-gap HSE06 has the charge 0 when bare, and −1 with the passivant. The stack was built round an H atom at this site, so a larger passivant may have less room than one that was there as the insulator grew. In HSE06 the passivant isn't only a cap, as it also bonds to other atoms: in charge −1, Si208. Such a charge's energies aren't those of one bond.", "HSE06": 6.35, "HISS": 6.31, "r²SCAN": 6.73}, {"member": "OH", "note": "The stack was built round an H atom at this site, so a larger passivant may have less room than one that was there as the insulator grew.", "HSE06": 4.22, "HISS": 4.33, "r²SCAN": 4.33}, {"member": "SH", "note": "The stack was built round an H atom at this site, so a larger passivant may have less room than one that was there as the insulator grew.", "HSE06": 1.58, "HISS": 1.6, "r²SCAN": 1.66}], "agreement": {"margin": 0.05, "all methods": {"on_each_member's_sign": {"agree": 7, "disagree": 0}, "on_each_pair's_order": {"agree": 21, "disagree": 0}}, "HISS against HSE06": {"on_each_member's_sign": {"agree": 7, "disagree": 0}, "on_each_pair's_order": {"agree": 21, "disagree": 0}, "mean_difference": 0.0614, "mean_absolute_difference_as_percent_of_the_mean_size": 1.9, "mean_absolute_difference_in_changes_between_members_as_percent_of_their_mean_size": 3.7}, "r²SCAN against HSE06": {"on_each_member's_sign": {"agree": 7, "disagree": 0}, "on_each_pair's_order": {"agree": 21, "disagree": 0}, "mean_difference": 0.127, "mean_absolute_difference_as_percent_of_the_mean_size": 3.4, "mean_absolute_difference_in_changes_between_members_as_percent_of_their_mean_size": 7.1}}}]}